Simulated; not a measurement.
{"material": "amorphous Ga₀.₆Ti₀.₄O₁.₇ on monolayer WSe₂", "family": "amorphous insulators on monolayer channels", "design": {"channel": "WSe2", "host": "Ga", "guest": "Ti", "share": 0.4, "nitrogen": 0}, "what": "one periodic stack of amorphous Ga₀.₆Ti₀.₄O₁.₇ and monolayer WSe₂, with two interfaces", "formula": "Ga30Ti20W12H8O89Se24", "method": "A stack is periodic, with one perfect trigonal prismatic sheet of 12 formula units between the two faces of a film of the insulator. The film was melted and quenched alone by the learned potential PET-MAD, with every mass set to 25 u, and four hydrogens on each face, which extra anions balance (two H₂O in an oxide). Restraints kept it within 21 Å, the anions apart, and each hydrogen on an anion near its face. That potential, with D3's dispersion, laid the sheet on the film and set the stack's height. Then r²SCAN+rVV10 relaxed its atoms for up to about eight steps at Γ, and r²SCAN at one other k-point lined up the sheet and the film's middle by the potentials at their atoms. The insulator's edges are medians over 6 cells of the glass alone, which PET-MAD quenched and r²SCAN relaxed. They are from PBE0 with 1/ε∞ of exact exchange, in one snapshot of PET-MAD's zero-point and 300 K vibrations. The sheet is cut from the 2H crystal, as r²SCAN+rVV10 relaxes that. Its edges are the free sheet's in HSE06, each moved as spin–orbit coupling moves r²SCAN's. The code is our DFT code, but for the crystal, the spin–orbit shifts and the glass's ε∞, which are VASP's.", "check_against_measurements": {"summary": "This method failed its check, against 20 barriers for holes by photoemission on MoS₂ and WS₂ of one or more layers. A change of insulator was 1.31 eV off (root mean square), where 0.5 was allowed and predicting no change gives 1.28. The values were 1.0 eV off, and the worst, one each of TiO₂ and ZnO, 2.5 eV. Three changes of channel on silica were 0.95 eV off, against 0.57. Six conduction edges by internal photoemission were from 0.4 eV too low to 1.4 eV too high. These figures are from before hydrogen was tethered to the anions in the melt. The channel's gap, which the barrier for electrons subtracts, is unchecked, as are the density, the permittivity and the bonds.", "properties": {}}, "caveats": ["The barriers rest on the dipoles of the film's faces, which the potential and the assumed amount of hydrogen set, and the standard errors leave that out. The potential feels no long-range field, and nothing keeps a film unpolarised. So a stack's barriers are for the film's middle, between faces whose own can differ by 2 eV. An insulator that is grown on a sheet may meet it quite differently, and its screening of the sheet's gap isn't included.", "A stack has a gap if r²SCAN gives it over 0.3 eV at its one k-point. The others are averaged in, and the mean is unsound if they are the majority.", "By our own rule, a cell is partly crystallised if its cations' strongest Bragg peak is over half a perfect crystal's. Glassy ones have 0.15 to 0.4 of it, and some lie between.", "The hybrid's gaps of these glasses can miss those of real films by about 2 eV either way. Silica's is 9.9 eV against a measured 8.9 (Afanas'ev and Stesmans, 2000).", "The quick quench leaves defects in some films, such as molecules of water, or silicon with under four anions."], "this_stack": {"electron_barrier_ev": -0.292, "hole_barrier_ev": 4.094, "r2scan_gap_at_one_k_point_ev": 0.714}, "mean_of_all_stacks": {"electron_barrier_ev": 0.249, "hole_barrier_ev": 3.554, "percent_with_a_gap": 100.0}, "partly_crystallised": false, "strongest_bragg_peak_of_the_cations": 0.185, "closest_pair_across_without_hydrogen": {"atoms": "Se–O", "angstrom": 2.93}, "hydrogens_on_no_anion": 0, "oxygens_with_two_or_more_hydrogens": 0, "quench_ps": 15.6, "structure_from_learned_potential": {"lattice_angstrom": [[11.424, 0.0, 0.0], [-5.712, 9.894, 0.0], [0.0, 0.0, 24.09]], "sites_fractional": [["W", 0.1577, 0.6628, 0.0668], ["Se", 0.8252, 0.3305, 0.9968], ["Se", 0.8244, 0.3295, 0.1354], ["W", 0.3245, 0.9966, 0.0658], ["Se", 0.9916, 0.6632, 0.9978], ["Se", 0.9908, 0.6628, 0.136], ["W", 0.1577, 0.1632, 0.0657], ["Se", 0.8239, 0.8293, 0.9994], ["Se", 0.8225, 0.8294, 0.1352], ["W", 0.3243, 0.4964, 0.0664], ["Se", 0.9896, 0.1622, 0.997], ["Se", 0.9919, 0.1633, 0.1349], ["W", 0.4898, 0.8289, 0.0666], ["Se", 0.1581, 0.4969, 0.9973], ["Se", 0.1577, 0.4959, 0.1357], ["W", 0.492, 0.3301, 0.0655], ["Se", 0.1566, 0.9952, 0.9971], ["Se", 0.1577, 0.9969, 0.1345], ["W", 0.6563, 0.6622, 0.0666], ["Se", 0.3247, 0.3302, 0.9967], ["Se", 0.3247, 0.329, 0.1348], ["W", 0.8235, 0.9965, 0.0667], ["Se", 0.4912, 0.6634, 0.9972], ["Se", 0.4901, 0.6627, 0.1357], ["W", 0.6589, 0.1641, 0.0657], ["Se", 0.3239, 0.8292, 0.9972], ["Se", 0.3241, 0.8311, 0.1356], ["W", 0.8249, 0.4962, 0.0664], ["Se", 0.4917, 0.1628, 0.9964], ["Se", 0.4926, 0.1639, 0.1338], ["W", 0.9907, 0.8289, 0.067], ["Se", 0.6593, 0.4976, 0.997], ["Se", 0.6572, 0.4958, 0.1353], ["W", 0.991, 0.3301, 0.0662], ["Se", 0.6567, 0.9955, 0.9978], ["Se", 0.6568, 0.9968, 0.1353], ["Ga", 0.8176, 0.6192, 0.5055], ["Ga", 0.5997, 0.104, 0.8224], ["O", 0.2791, 0.4205, 0.3938], ["O", 0.0943, 0.756, 0.2811], ["Ti", 0.459, 0.6935, 0.3139], ["Ga", 0.1086, 0.0923, 0.8005], ["Ti", 0.23, 0.5849, 0.6508], ["O", 0.678, 0.7842, 0.4461], ["Ga", 0.2802, 0.9848, 0.8085], ["O", 0.2708, 0.4818, 0.703], ["Ga", 0.4317, 0.1817, 0.7262], ["Ti", 0.4356, 0.5047, 0.7368], ["O", 0.4396, 0.7721, 0.5103], ["O", 0.356, 0.9922, 0.7302], ["O", 0.2588, 0.8084, 0.3862], ["O", 0.2183, 0.8016, 0.5048], ["O", 0.515, 0.5844, 0.2831], ["O", 0.8775, 0.0609, 0.2646], ["Ga", 0.784, 0.0326, 0.8663], ["O", 0.2621, 0.7109, 0.714], ["O", 0.9791, 0.2807, 0.4159], ["O", 0.2021, 0.5734, 0.4552], ["Ga", 0.4635, 0.1003, 0.5987], ["Ti", 0.9335, 0.8743, 0.69], ["O", 0.8035, 0.9706, 0.704], ["Ti", 0.7791, 0.7406, 0.3978], ["O", 0.7011, 0.4302, 0.5115], ["O", 0.925, 0.4655, 0.4524], ["Ga", 0.7329, 0.9612, 0.3076], ["O", 0.2539, 0.2092, 0.3299], ["O", 0.1357, 0.983, 0.85], ["O", 0.1186, 0.5025, 0.7937], ["O", 0.8038, 0.6023, 0.3211], ["Ga", 0.3637, 0.9951, 0.3972], ["O", 0.3157, 0.9333, 0.6162], ["Ti", 0.7013, 0.6931, 0.6151], ["O", 0.6491, 0.8359, 0.5863], ["Ga", 0.0666, 0.9575, 0.4291], ["O", 0.589, 0.4747, 0.7202], ["O", 0.7682, 0.3282, 0.3623], ["Ti", 0.3109, 0.7457, 0.4551], ["Ti", 0.0199, 0.2055, 0.4802], ["Ga", 0.5346, 0.4026, 0.641], ["Ga", 0.0804, 0.3798, 0.7394], ["O", 0.1146, 0.6539, 0.6203], ["O", 0.0531, 0.5344, 0.3573], ["O", 0.9893, 0.8457, 0.368], ["O", 0.0483, 0.4026, 0.6608], ["O", 0.7235, 0.8708, 0.8968], ["O", 0.0919, 0.0333, 0.6636], ["O", 0.5569, 0.3438, 0.2909], ["Ti", 0.9535, 0.7768, 0.2985], ["O", 0.4335, 0.5394, 0.5099], ["O", 0.384, 0.7377, 0.6246], ["O", 0.8384, 0.6174, 0.4288], ["O", 0.3705, 0.442, 0.8051], ["Ga", 0.1843, 0.6983, 0.324], ["O", 0.7592, 0.8247, 0.3384], ["Ti", 0.3037, 0.3876, 0.5554], ["O", 0.9547, 0.724, 0.6787], ["O", 0.5599, 0.9313, 0.6864], ["O", 0.339, 0.0813, 0.2356], ["O", 0.4774, 0.9597, 0.4424], ["O", 0.2935, 0.1496, 0.7783], ["O", 0.9494, 0.0462, 0.5204], ["Ti", 0.9235, 0.5707, 0.6263], ["Ga", 0.8762, 0.1047, 0.7584], ["O", 0.4783, 0.1434, 0.5244], ["Ga", 0.7953, 0.2054, 0.4048], ["Ga", 0.4439, 0.5156, 0.4334], ["O", 0.6844, 0.9964, 0.792], ["Ti", 0.8878, 0.5091, 0.3887], ["O", 0.5183, 0.5797, 0.6229], ["O", 0.7655, 0.1968, 0.6553], ["O", 0.5991, 0.5688, 0.3901], ["O", 0.3623, 0.7439, 0.8341], ["O", 0.2693, 0.5149, 0.5855], ["Ga", 0.1888, 0.2208, 0.6769], ["O", 0.8835, 0.0985, 0.6111], ["O", 0.1578, 0.2402, 0.6022], ["Ga", 0.5987, 0.887, 0.4226], ["O", 0.5216, 0.6816, 0.7488], ["Ga", 0.5842, 0.0564, 0.5044], ["Ga", 0.7567, 0.2887, 0.7179], ["Ga", 0.8272, 0.3625, 0.5124], ["Ti", 0.7784, 0.5897, 0.7216], ["O", 0.4509, 0.7231, 0.3951], ["O", 0.906, 0.8447, 0.4659], ["O", 0.2523, 0.0486, 0.4273], ["O", 0.4273, 0.0017, 0.845], ["Ga", 0.6114, 0.5186, 0.316], ["Ga", 0.1336, 0.4493, 0.3992], ["Ga", 0.3755, 0.1886, 0.2952], ["O", 0.7258, 0.5412, 0.623], ["O", 0.1309, 0.9628, 0.5562], ["O", 0.8998, 0.7733, 0.8878], ["O", 0.8894, 0.271, 0.755], ["O", 0.2893, 0.64, 0.2935], ["Ti", 0.6993, 0.0085, 0.6315], ["O", 0.0866, 0.2145, 0.7386], ["Ga", 0.9865, 0.8012, 0.8213], ["Ti", 0.2172, 0.6806, 0.7895], ["O", 0.7116, 0.2136, 0.4687], ["Ti", 0.4561, 0.6836, 0.5678], ["O", 0.3694, 0.3124, 0.69], ["O", 0.0766, 0.1234, 0.4242], ["O", 0.605, 0.2187, 0.7628], ["O", 0.7241, 0.1497, 0.8776], ["O", 0.9556, 0.6743, 0.5577], ["O", 0.4625, 0.1153, 0.3434], ["O", 0.7448, 0.7334, 0.6925], ["Ga", 0.6286, 0.8591, 0.7392], ["O", 0.5911, 0.0414, 0.5819], ["O", 0.9552, 0.8849, 0.2449], ["O", 0.9876, 0.9214, 0.762], ["O", 0.9432, 0.2826, 0.531], ["O", 0.95, 0.0974, 0.8267], ["O", 0.6853, 0.1547, 0.2635], ["Ti", 0.9277, 0.2799, 0.6108], ["Ga", 0.3725, 0.8783, 0.6806], ["O", 0.1925, 0.3091, 0.4976], ["O", 0.4256, 0.3341, 0.4457], ["Ti", 0.1536, 0.8148, 0.5681], ["O", 0.8861, 0.8697, 0.6067], ["Ti", 0.7774, 0.876, 0.5121], ["Ga", 0.63, 0.2365, 0.3121], ["O", 0.8662, 0.4077, 0.5881], ["O", 0.7134, 0.0346, 0.3754], ["O", 0.7178, 0.6898, 0.5351], ["O", 0.142, 0.7861, 0.8041], ["O", 0.5255, 0.2284, 0.6541], ["O", 0.8436, 0.6458, 0.7866], ["O", 0.84, 0.4678, 0.6972], ["Ti", 0.0354, 0.0327, 0.5878], ["Ga", 0.2623, 0.2335, 0.4036], ["O", 0.5572, 0.8609, 0.2861], ["Ga", 0.5162, 0.3161, 0.5053], ["O", 0.4372, 0.3384, 0.5714], ["O", 0.7014, 0.9826, 0.4892], ["H", 0.9321, 0.9577, 0.2479], ["H", 0.2599, 0.995, 0.2433], ["H", 0.6061, 0.0761, 0.2489], ["H", 0.864, 0.1243, 0.243], ["H", 0.7808, 0.8315, 0.8883], ["H", 0.3988, 0.8403, 0.8451], ["H", 0.9679, 0.8471, 0.9093], ["H", 0.3713, 0.5062, 0.8314]]}, "structure_after_r2scan": {"lattice_angstrom": [[11.424, 0.0, 0.0], [-5.712, 9.894, 0.0], [0.0, 0.0, 24.09]], "sites_fractional": [["W", 0.154, 0.685, 0.0704], ["Se", 0.8203, 0.3526, 0.0001], ["Se", 0.8205, 0.3518, 0.1394], ["W", 0.3215, 0.0188, 0.0693], ["Se", 0.9873, 0.6845, 0.0012], ["Se", 0.9868, 0.6847, 0.1399], ["W", 0.1537, 0.1854, 0.069], ["Se", 0.8206, 0.851, 0.0026], ["Se", 0.8201, 0.8511, 0.1401], ["W", 0.3207, 0.5183, 0.0701], ["Se", 0.9851, 0.1841, 0.0], ["Se", 0.9884, 0.1863, 0.1386], ["W", 0.4858, 0.8499, 0.0699], ["Se", 0.1542, 0.5189, 0.0007], ["Se", 0.1535, 0.5178, 0.1395], ["W", 0.4874, 0.3514, 0.0697], ["Se", 0.1532, 0.0173, 0.0001], ["Se", 0.1552, 0.02, 0.1376], ["W", 0.6529, 0.6845, 0.0707], ["Se", 0.3212, 0.3523, 0.0003], ["Se", 0.3201, 0.3506, 0.1391], ["W", 0.8205, 0.018, 0.0704], ["Se", 0.4873, 0.6844, 0.0005], ["Se", 0.4861, 0.6846, 0.1399], ["W", 0.6544, 0.1861, 0.0695], ["Se", 0.32, 0.8507, 0.0004], ["Se", 0.3205, 0.8524, 0.1394], ["W", 0.8204, 0.5182, 0.0703], ["Se", 0.4881, 0.1855, 0.9998], ["Se", 0.488, 0.1851, 0.1388], ["W", 0.9872, 0.8511, 0.0706], ["Se", 0.6543, 0.5192, 0.0008], ["Se", 0.6532, 0.5176, 0.1398], ["W", 0.9866, 0.3521, 0.0696], ["Se", 0.6535, 0.0178, 0.0012], ["Se", 0.6525, 0.0175, 0.1388], ["Ga", 0.7968, 0.595, 0.5077], ["Ga", 0.6059, 0.12, 0.8228], ["O", 0.2812, 0.4227, 0.3943], ["O", 0.0895, 0.7272, 0.2793], ["Ti", 0.4602, 0.643, 0.3271], ["Ga", 0.1033, 0.0914, 0.7984], ["Ti", 0.216, 0.5734, 0.6508], ["O", 0.7053, 0.7951, 0.4281], ["Ga", 0.2783, 0.9882, 0.8078], ["O", 0.2679, 0.4816, 0.7033], ["Ga", 0.4272, 0.1782, 0.7238], ["Ti", 0.4364, 0.4993, 0.7323], ["O", 0.4183, 0.7733, 0.5208], ["O", 0.344, 0.9878, 0.7281], ["O", 0.2691, 0.7982, 0.384], ["O", 0.2089, 0.8055, 0.4985], ["O", 0.5255, 0.5787, 0.2747], ["O", 0.8776, 0.041, 0.2601], ["Ga", 0.7853, 0.0436, 0.8681], ["O", 0.2283, 0.7034, 0.7101], ["O", 0.988, 0.2792, 0.4164], ["O", 0.1905, 0.5647, 0.4606], ["Ga", 0.4647, 0.0901, 0.5964], ["Ti", 0.9288, 0.8675, 0.6894], ["O", 0.7967, 0.9682, 0.7021], ["Ti", 0.804, 0.7342, 0.3908], ["O", 0.6917, 0.4082, 0.5138], ["O", 0.9174, 0.4593, 0.4531], ["Ga", 0.7562, 0.949, 0.3124], ["O", 0.2925, 0.2428, 0.3273], ["O", 0.1313, 0.9816, 0.8479], ["O", 0.1296, 0.5071, 0.7939], ["O", 0.8069, 0.5915, 0.3254], ["Ga", 0.3738, 0.9852, 0.3928], ["O", 0.3091, 0.9254, 0.6119], ["Ti", 0.6957, 0.6905, 0.6151], ["O", 0.6304, 0.8185, 0.5987], ["Ga", 0.0851, 0.9535, 0.4251], ["O", 0.5888, 0.4661, 0.7164], ["O", 0.7716, 0.3216, 0.3641], ["Ti", 0.3082, 0.7353, 0.4573], ["Ti", 0.0297, 0.2017, 0.4781], ["Ga", 0.5341, 0.3959, 0.6379], ["Ga", 0.0773, 0.3749, 0.7418], ["O", 0.1066, 0.645, 0.6138], ["O", 0.0529, 0.5291, 0.3592], ["O", 0.0117, 0.8155, 0.3703], ["O", 0.0411, 0.3948, 0.6627], ["O", 0.7145, 0.8784, 0.8957], ["O", 0.0866, 0.0284, 0.6613], ["O", 0.5694, 0.335, 0.2858], ["Ti", 0.9674, 0.7751, 0.2959], ["O", 0.4316, 0.54, 0.5135], ["O", 0.3754, 0.7292, 0.6318], ["O", 0.8027, 0.5881, 0.4301], ["O", 0.3749, 0.431, 0.8002], ["Ga", 0.1908, 0.6856, 0.323], ["O", 0.8117, 0.8196, 0.3246], ["Ti", 0.306, 0.3871, 0.5568], ["O", 0.9524, 0.7192, 0.6765], ["O", 0.5455, 0.9294, 0.69], ["O", 0.3185, 0.0466, 0.2436], ["O", 0.4855, 0.9493, 0.438], ["O", 0.2902, 0.1494, 0.7767], ["O", 0.9463, 0.0381, 0.5147], ["Ti", 0.9181, 0.5622, 0.6228], ["Ga", 0.8638, 0.0964, 0.7575], ["O", 0.4745, 0.1262, 0.5211], ["Ga", 0.8034, 0.2016, 0.4056], ["Ga", 0.4433, 0.5221, 0.4367], ["O", 0.6817, 0.0047, 0.7926], ["Ti", 0.8849, 0.5036, 0.3882], ["O", 0.5113, 0.5629, 0.6226], ["O", 0.7695, 0.189, 0.6559], ["O", 0.5747, 0.5726, 0.3772], ["O", 0.4075, 0.7911, 0.8009], ["O", 0.2642, 0.5112, 0.587], ["Ga", 0.1836, 0.2156, 0.6759], ["O", 0.8763, 0.0852, 0.6071], ["O", 0.144, 0.239, 0.6027], ["Ga", 0.595, 0.8733, 0.4109], ["O", 0.5266, 0.6742, 0.7449], ["Ga", 0.5823, 0.0337, 0.5047], ["Ga", 0.7559, 0.2847, 0.7154], ["Ga", 0.8267, 0.349, 0.5129], ["Ti", 0.7788, 0.5848, 0.7205], ["O", 0.4391, 0.6908, 0.4145], ["O", 0.9199, 0.8397, 0.4582], ["O", 0.2686, 0.049, 0.4203], ["O", 0.4304, 0.0063, 0.8411], ["Ga", 0.616, 0.5065, 0.3108], ["Ga", 0.1362, 0.45, 0.4009], ["Ga", 0.3835, 0.1786, 0.2936], ["O", 0.7238, 0.5368, 0.6175], ["O", 0.1199, 0.9567, 0.554], ["O", 0.8858, 0.7694, 0.8854], ["O", 0.8873, 0.2694, 0.7559], ["O", 0.3015, 0.6214, 0.3043], ["Ti", 0.697, 0.9965, 0.6379], ["O", 0.0849, 0.2113, 0.7381], ["Ga", 0.9847, 0.8003, 0.8226], ["Ti", 0.218, 0.6842, 0.7852], ["O", 0.7191, 0.1939, 0.4715], ["Ti", 0.4486, 0.6827, 0.5732], ["O", 0.3651, 0.3067, 0.6863], ["O", 0.0907, 0.1197, 0.4216], ["O", 0.6032, 0.2204, 0.7599], ["O", 0.7323, 0.1673, 0.8764], ["O", 0.9465, 0.6652, 0.5538], ["O", 0.4758, 0.1105, 0.341], ["O", 0.7433, 0.7244, 0.6904], ["Ga", 0.5731, 0.8492, 0.7526], ["O", 0.5925, 0.0335, 0.5828], ["O", 0.0261, 0.9235, 0.2539], ["O", 0.986, 0.9171, 0.7604], ["O", 0.9541, 0.279, 0.5301], ["O", 0.945, 0.0948, 0.8249], ["O", 0.7069, 0.1433, 0.2695], ["Ti", 0.9324, 0.2686, 0.6094], ["Ga", 0.3575, 0.8717, 0.6784], ["O", 0.2019, 0.3029, 0.4978], ["O", 0.4338, 0.3407, 0.445], ["Ti", 0.1455, 0.8098, 0.5632], ["O", 0.88, 0.8612, 0.6056], ["Ti", 0.7868, 0.8667, 0.4985], ["Ga", 0.642, 0.2305, 0.3097], ["O", 0.8658, 0.3963, 0.5875], ["O", 0.7483, 0.0349, 0.3787], ["O", 0.7139, 0.6915, 0.5304], ["O", 0.1433, 0.7824, 0.8085], ["O", 0.5222, 0.2205, 0.6514], ["O", 0.8468, 0.6434, 0.7847], ["O", 0.8383, 0.4635, 0.6943], ["Ti", 0.0243, 0.0254, 0.5873], ["Ga", 0.2747, 0.2402, 0.4009], ["O", 0.5741, 0.8301, 0.3278], ["Ga", 0.5072, 0.2974, 0.5037], ["O", 0.4307, 0.3256, 0.5692], ["O", 0.6787, 0.9408, 0.4897], ["H", 0.9787, 0.9761, 0.2514], ["H", 0.2214, 0.0104, 0.24], ["H", 0.6539, 0.1042, 0.2362], ["H", 0.8692, 0.1139, 0.2441], ["H", 0.7696, 0.8362, 0.8881], ["H", 0.4218, 0.8787, 0.8215], ["H", 0.9475, 0.8349, 0.9118], ["H", 0.3892, 0.4869, 0.8323]]}, "definitions": "The barrier for holes is the channel's valence edge less the insulator's, and that for electrons is the insulator's conduction edge less the channel's. By our own rule, the glass's valence edge passes over one filled level for every 20 anions, which in oxides usually puts it 0.2 to 0.7 eV under the highest, and with nitrogen can put it further. Its conduction edge passes over up to as many empty levels that are spread over fewer than ten atoms.", "run_times": ["r²SCAN and HSE06 on the channel in our DFT code, 2 runs (3 to 12 atoms): 24 to 45 s each on 16 vCPUs (AMD EPYC, Intel Xeon).", "melt, quench and vibrations of the glass with PET-MAD, 6 runs (116 atoms): 2,229 to 3,043 s each on 4 vCPUs (AMD EPYC).", "r²SCAN relaxation of the glass in our DFT code, 6 runs (116 atoms): 221 to 448 s each on 16 vCPUs (AMD EPYC).", "levels of the glass in our DFT code, once with HSE06 and twice with dielectric-dependent PBE0, 6 runs (116 atoms): 527 to 951 s each on 16 vCPUs (AMD EPYC, Intel Xeon).", "melt and quench of the film with PET-MAD, 16 runs (147 atoms): 1,095 to 5,265 s each on 4 vCPUs (AMD EPYC, Intel Xeon).", "relaxation of the sheet on the film with PET-MAD and D3, 16 runs (183 atoms): 230 to 842 s each on 4 vCPUs (AMD EPYC, Intel Xeon).", "r²SCAN+rVV10 relaxation of the stack in our DFT code, 16 runs (183 atoms): 98 to 645 s each on 16 vCPUs (AMD EPYC, Intel Xeon)."]}